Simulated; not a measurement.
{"formula": "ScSeS", "space_group": "P2_1", "property": "phonon spectrum", "method": {"name": "harmonic phonons by finite displacements in r²SCAN", "program": "Our DFT code for the forces and phonopy 4.13 for the interpolation, with our own scripts for the force constants and sums", "known_error": "In our tests of r²SCAN, 11 of 136 crystals with a measured structure had an imaginary mode, and in 7 crystals whose lowest mode was at 20i to 73i cm⁻¹, VASP's lay within 9 cm⁻¹ of it."}, "notes": ["The force constants are from frozen waves at 8 distinct wavevectors, on a superlattice that is at least 7 Å across.", "The electrons are smeared by 0.15 eV, which weakens any anomaly that comes from the Fermi surface.", "The zone's boundary is listed only where a wave doubles the cell.", "In a metal an imaginary mode can depend on the functional: in our test on a compound without moments, one of about 70i cm⁻¹ in r²SCAN was a real 75 in PBEsol.", "The k-points can move a metal's low modes far: in our tests a denser mesh raised one by half in one metal, and made a large imaginary one real in another.", "The dispersion's lines are in the reciprocal axes of the conventional cell, and run from Γ up to the wave that doubles the primitive cell. A point with * is interpolated, which is least sure for the lowest branches, and can make a real mode imaginary. On a superlattice under 10 Å across, a low mode with * can be off by half or more, as one was in our test of HfVGe.", "A negative frequency is an imaginary one.", "Wavevectors q are in the reciprocal axes of the conventional cell."], "caution": "Some of these results are doubtful; see the notes after them.", "structure": {"cell": {"a": 3.865, "b": 5.033, "c": 6.613, "beta": 103.1}, "sites": [["Sc", "2a", 0.2044, 0, 0.3141], ["Se", "2a", 0.423, 0.2972, 0.9784], ["S", "2a", 0.2063, 0.4998, 0.4304]], "relaxed_in": "r²SCAN", "starting_structure": "a calculated one from the Alexandria database"}, "values": {"has_imaginary_modes": true, "most_imaginary_frequency_cm-1": -260, "most_imaginary_at": "q = (0, 0, 1/2)", "highest_frequency_cm-1": 335, "optical_frequencies_at_gamma_cm-1": [-256, 70, 91, 107, 124, 142, 164, 172, 213, 263, 264, 282, 298, 304, 323], "frequencies_at_zone_boundary_cm-1": {"q = (0, 0, 1/2)": [-260, 35, 55, 63, 78, 101, 117, 118, 125, 139, 170, 218, 266, 266, 281, 297, 321, 323], "q = (1/2, 0, 0)": [-257, 46, 90, 99, 118, 128, 130, 133, 140, 145, 187, 200, 280, 281, 292, 298, 303, 303], "q = (1/2, 0, 1/2)": [-255, 48, 92, 96, 100, 120, 129, 131, 157, 157, 175, 207, 280, 283, 287, 291, 300, 313], "q = (0, 1/2, 1/2)": [66, 66, 112, 112, 122, 122, 143, 143, 167, 167, 217, 217, 269, 269, 294, 294, 319, 319], "q = (0, 1/2, 0)": [68, 68, 86, 86, 121, 121, 154, 154, 179, 179, 214, 214, 268, 268, 288, 288, 323, 323], "q = (1/2, 1/2, 0)": [102, 102, 121, 121, 139, 139, 159, 159, 172, 172, 223, 223, 236, 236, 297, 297, 335, 335], "q = (1/2, 1/2, 1/2)": [104, 104, 118, 118, 146, 146, 157, 157, 174, 174, 224, 224, 233, 233, 293, 293, 335, 335]}, "dispersion_cm-1": {"(ζ, 0, 0)": {"ζ = 0": [-256, 0, 0, 0, 70, 91, 107, 124, 142, 164, 172, 213, 263, 264, 282, 298, 304, 323], "ζ = 1/8*": [-256, -22, 33, 44, 78, 94, 114, 138, 141, 163, 170, 207, 265, 272, 283, 294, 302, 321], "ζ = 1/4*": [-256, 24, 47, 76, 99, 104, 119, 140, 155, 163, 180, 195, 268, 280, 286, 295, 297, 315], "ζ = 3/8*": [-257, 46, 67, 93, 116, 119, 123, 138, 150, 154, 185, 199, 275, 278, 292, 296, 303, 306], "ζ = 1/2": [-257, 46, 90, 99, 118, 128, 130, 133, 140, 145, 187, 200, 280, 281, 292, 298, 303, 303]}, "(0, ζ, 0)": {"ζ = 0": [-256, 0, 0, 0, 70, 91, 107, 124, 142, 164, 172, 213, 263, 264, 282, 298, 304, 323], "ζ = 1/8*": [-234, 20, 26, 68, 90, 93, 107, 127, 146, 160, 183, 209, 264, 270, 282, 298, 299, 324], "ζ = 1/4*": [-166, 41, 51, 98, 99, 109, 126, 144, 152, 157, 201, 207, 265, 275, 289, 291, 301, 326], "ζ = 3/8*": [-42, 65, 89, 92, 102, 115, 134, 160, 160, 178, 200, 223, 266, 272, 286, 290, 314, 326], "ζ = 1/2": [68, 68, 86, 86, 121, 121, 154, 154, 179, 179, 214, 214, 268, 268, 288, 288, 323, 323]}, "(0, 0, ζ)": {"ζ = 0": [-256, 0, 0, 0, 70, 91, 107, 124, 142, 164, 172, 213, 263, 264, 282, 298, 304, 323], "ζ = 1/8*": [-256, 11, 19, 28, 74, 89, 108, 124, 140, 159, 174, 213, 263, 264, 282, 297, 308, 323], "ζ = 1/4*": [-258, 22, 35, 52, 82, 83, 112, 124, 134, 150, 174, 215, 264, 265, 281, 296, 314, 323], "ζ = 3/8*": [-259, 31, 47, 66, 76, 93, 115, 124, 125, 143, 171, 217, 265, 266, 281, 297, 319, 323], "ζ = 1/2": [-260, 35, 55, 63, 78, 101, 117, 118, 125, 139, 170, 218, 266, 266, 281, 297, 321, 323]}}, "density_of_states": {"bin_width_cm-1": 20, "percent_of_modes": [0, 1, 2, 4, 7, 11, 10, 8, 7, 5, 5, 2, 3, 7, 12, 5, 6], "percent_imaginary": 4.4}, "mean_frequency_cm-1": null, "zero_point_energy_meV_per_atom": null, "vibrational_entropy_J_per_K_mol_atoms": null, "isochoric_heat_capacity_J_per_K_mol_atoms": null}, "ground_state": {"method": "r²SCAN", "program": "our DFT code", "energy_above_hull_meV_per_atom": 119, "magnetic_order": "none"}, "notes_on_the_results": {"notes": ["The imaginary modes weren't calculated again with more k-points, although too few can make one where the bands are steep.", "There are imaginary modes at 4 of the 8 wavevectors that were calculated. The lowest calculated mode is 260i cm⁻¹ at q = (0, 0, 1/2). It has 99% of its kinetic energy on Se, and moves the atoms mostly along b. Se moves furthest. So the crystal, as calculated, would distort at 0 K.", "The sums over the modes don't count as values, since they need every mode to be real. With every imaginary mode, which is 4.4% of all, taken as a real one of the same size, the sums over the zone give a mean frequency of 189 cm⁻¹, a zero-point energy of 35.1 meV per atom, and at 298 K an entropy of 31.3 and a heat capacity of 23.0 J/(K·mol of atoms).", "It's calculated as a metal, without LO–TO splitting, so if the real crystal has a gap, the top of each band of modes may be too low.", "The remaining notes are on the crystal's structure and ground state.", "The ground state's bands, in r²SCAN, touch or overlap only slightly, and that functional can close a real gap."]}, "run_times": {"this_property": ["Our DFT code, r²SCAN single point (6 atoms, 720 k-points): 38 s on 4 vCPUs (AMD EPYC).", "Our DFT code, r²SCAN single point, 81 runs: from 13 s (6 atoms, 720 k-points) to 43 s (12 atoms, 360 k-points) on 16 vCPUs, summing to 40 min.", "phonopy, phonon spectrum and thermal properties from given force constants (6 atoms): 1 s on 4 vCPUs (AMD EPYC).", "phonopy, phonon density of states from given force constants (6 atoms): 1 s on 4 vCPUs (AMD EPYC).", "phonopy, phonon dispersion from given force constants (6 atoms): 1 s on 4 vCPUs (AMD EPYC).", "Together these used 11 vCPU-hours."]}}